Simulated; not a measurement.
{"formula": "ZrCoH3", "space_group": "Cmcm", "property": "altermagnetism and spin splitting", "method": {"name": "r²SCAN", "program": "dft", "known_error": "Its classing of a given order agreed with a second analysis for all 137 antiferromagnets in our tests, so it is as sure as the calculated order and structure."}, "notes": ["In the calculated order, spins are opposed in half of the Co–Co pairs at 2.68 Å and in all at 3.50 Å. The real crystal's pattern can be another.", "The remaining notes are on the crystal's structure and ground state.", "r²SCAN can give a metal moments that are too large, or that the real one lacks, and can choose the wrong order."], "caution": "The crystal's structure or ground state is in some doubt; see the notes after the results.", "values": {"is_altermagnet": false, "largest_spin_moment_within_a_sphere_μB": 1.17}, "structure": {"cell": {"a": 3.496, "b": 10.507, "c": 4.348}, "sites": [["Zr", "4c", 0, 0.1319, 0.25], ["Co", "4c", 0, 0.4252, 0.25], ["H", "4c", 0, 0.9249, 0.25], ["H", "8f", 0, 0.3113, 0.5019]], "relaxed_in": "r²SCAN", "starting_structure": "a calculated one from the Materials Project"}, "ground_state": {"method": "r²SCAN", "program": "dft", "energy_above_hull_meV_per_atom": 0, "magnetic_order": "antiferromagnetic"}, "notes_on_the_results": {"notes": ["It isn't an altermagnet, since a translation takes one spin's atoms to the other's, which makes the two spins' bands the same at every k-point. None of the orders that were searched is one.", "The remaining notes are on the crystal's structure and ground state.", "In its magnetic order, a distortion strains the crystal by up to 0.4% and shifts atoms by up to 0.01 Å, which is averaged out in the structure that is given."]}}